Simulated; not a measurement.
{"formula": "Sc5Ru4Pt", "space_group": "P4/mmm", "property": "Mössbauer parameters", "of": {"nucleus": "99Ru"}, "method": {"name": "r²SCAN", "program": "dft", "known_error": "In our tests its isomer shifts missed 11 measured ones by 0.06 mm/s on average, of a range of 1.9."}, "notes": ["The parameters are for atoms at rest. Velocities are for the γ ray of 89.4 keV. The coupling is eQVzz, for the excited level's tabulated quadrupole moment Q of +231 mb (Stone, IAEA, INDC(NDS)-0833, 2021). A site's number counts its element's sites in the structure's order.", "The isomer shift is against Ru metal, from the density at the nucleus by a straight line that is fitted to the measured shifts of 11 sites. Four of those are complex ions, which we calculated in salts of our own choice. We haven't compared this nucleus's calculated couplings with measured ones.", "Spin–orbit coupling is left out, which can move the gradients at and beside Pt. In our tests it moved some heavy elements' by next to nothing, and Bi's in Bi₂Se₃ by over half."], "values": {"sites": {"Ru1": {"isomer_shift_mm_per_s": -0.13, "quadrupole_coupling_mm_per_s": -0.09, "Vzz_1e21_V_per_m2": -1.2, "asymmetry": 0, "Vzz_axis": "along c"}, "Ru2": {"isomer_shift_mm_per_s": -0.12, "quadrupole_coupling_mm_per_s": 0.15, "Vzz_1e21_V_per_m2": 1.9, "asymmetry": 0, "Vzz_axis": "along c"}}, "mean_isomer_shift_mm_per_s": -0.12}, "structure": {"cell": {"a": 3.218, "c": 15.938}, "sites": [["Sc", "1a", 0, 0, 0], ["Sc", "2g", 0, 0, 0.1983], ["Sc", "2g", 0, 0, 0.3947], ["Ru", "2h", 0.5, 0.5, 0.1003], ["Ru", "2h", 0.5, 0.5, 0.3011], ["Pt", "1d", 0.5, 0.5, 0.5]], "relaxed_in": "r²SCAN", "starting_structure": "a calculated one from the Alexandria database"}, "ground_state": {"method": "r²SCAN", "program": "dft", "energy_above_hull_meV_per_atom": 17, "magnetic_order": "none"}, "notes_on_the_results": {"notes": ["At Ru1, a coarser mesh of k-points changes the quadrupole coupling by 0.01 mm/s.", "By Löwdin's projections, Ru1's d orbitals hold 7.63 electrons, and dxy + dx²−y² − (dxz + dyz)/2 − dz² is 0.00, with z along the axis of Vzz; Ru2's d orbitals hold 7.61 electrons, and dxy + dx²−y² − (dxz + dyz)/2 − dz² is 0.00, with z along the axis of Vzz. These counts move charge from anions to cations, so they compare only between sites with like neighbours, and to about 0.03 electron. A positive imbalance makes Vzz more positive, but uneven p orbitals, which aren't counted, often outweigh it."]}, "run_times": {"this_property": ["r²SCAN single point with electric field gradients, 2 runs (10 atoms): 10 s (1,176 k-points) and 15 s (2,400 k-points) on 16 vCPUs (AMD EPYC).", "r²SCAN single point (10 atoms, 512 k-points): 21 s on 4 vCPUs (AMD EPYC).", "Together these used 8.1 vCPU-minutes."]}}